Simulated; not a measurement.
{"material": "amorphous In₇₄Si₂₆ oxide", "family": "amorphous oxide semiconductors", "design": {"base": "In", "second": "Si", "second_percent": 26, "third": null, "third_percent": 0, "fourth": null, "fourth_percent": 0}, "nominal_atomic_percent": {"In": 28.14, "O": 61.98, "Si": 9.89}, "method": "One cell of this glass, which learned potentials quenched from the melt and DFT then relaxed. One cell's values scatter about the glass's. Springs kept the hot anions from pairing. So fast a quench leaves more disorder than a real glass has, and the composition may really crystallise or unmix. VASP then calculated the cells in r²SCAN+rVV10 at one k-point, without spin. A cell counts as relaxed if no force is over 0.15 eV/Å. A learned potential proposes how the ions follow a strain or a field, and directions in which it slides are pinned. That can leave one cell's modulus a fifth too high. The moduli are Voigt's averages, an upper bound. Neighbours are counted within 1.32 times the cation's usual distance to its three nearest anions, and their means are over the cations. The mean bond length averages each kind of bond's median. The formation energy is from the elements' crystals and molecules, whose runs had their own cutoff and k-meshes, with no correction. The electrons' responses are plain r²SCAN's. ε∞ is from our DFT code, by perturbation theory on a 3×3×3 mesh, with the cells as VASP had relaxed them. The ions' part of κ is VASP's, with Born charges from a finite field at one k-point. The spectrum is VASP's, of independent electrons on a 3×3×3 mesh, with the empty bands raised by HSE06's shift. Tauc's line is fitted where α is 30,000 to 200,000 per cm, and no gap is given where it ends well below the cells' lowest transitions. The index is at 633 nm, from our DFT code's ε∞, with that spectrum's dispersion.", "check_against_measurements": {"summary": "Against measurements on dense films and bulk glasses of oxides and oxynitrides, this method's mean error, and its root-mean-square error in a change, were: density 1% low and 5% (45 cases); Young's modulus 18% low and 21% (29 cases); index 1% high and 3% (34 cases); dielectric constant κ 3% low and 37% (76 cases); Tauc gap 13% low and 23% (31 cases, and 1 with no value). Over amorphous materials of all sorts, they were 1% high and 2% for 50 bond lengths, and 1% high and 13% for 53 coordination numbers. No formation energy or thermal conductivity was compared. Those cases had ε∞ from VASP's finite field at one k-point, so the index and κ with our DFT code's ε∞ haven't been compared with measurements.", "properties": {"density": {"bar": "met", "least_change_taken_as_resolved": "12%"}, "Young's modulus": {"bar": "missed, with an error in a change of 21% (23% among films), against a bar of 11% and 64% for predicting no change", "least_change_taken_as_resolved": "26%"}, "refractive index": {"bar": "missed, with an error in a change of 4.1% among films, against a bar of 3.5% and 19% for predicting no change", "least_change_taken_as_resolved": "7%"}, "dielectric constant κ": {"bar": "missed, with an error in a change of 37% (45% among films), against a bar of 15% and 90% for predicting no change", "least_change_taken_as_resolved": "57%"}, "mean bond length": {"bar": "missed, with an error in a change of 2.7% among films, against a bar of 2% and 22% for predicting no change", "least_change_taken_as_resolved": "4%"}, "mean coordination number": {"bar": "missed, with an error in a change of 13% (15% among films), against a bar of 10% and 69% for predicting no change", "least_change_taken_as_resolved": "17%"}}}, "atoms_in_the_cell": {"In": 28, "O": 62, "Si": 10}, "density_g_per_cm3": 5.904, "youngs_modulus_gpa": 96.933, "mean_coordination": 5.237, "mean_bond_length_angstrom": 2.045, "formation_energy_ev_per_atom": -2.136, "static_dielectric_constant": 13.597, "refractive_index": 2.009, "bulk_modulus_gpa": 116.344, "shear_modulus_gpa": 35.607, "electronic_dielectric_constant": 3.875, "hse06_gap_between_levels_at_gamma_ev": 2.567, "failures": [], "structure_from_the_learned_potential": {"cubic_cell_side_angstrom": 10.832, "positions_angstrom": {"In": [[9.292, 4.61, 1.365], [0.671, 1.224, 1.748], [8.577, 7.386, 2.984], [7.087, 0.715, 10.091], [7.188, 3.436, 5.369], [3.472, 3.256, 6.279], [7.966, 3.631, 8.783], [6.603, 10.349, 2.651], [0.472, 8.94, 4.947], [3.611, 8.455, 6.131], [8.711, 9.212, 7.83], [9.337, 5.892, 6.514], [2.737, 5.935, 7.988], [4.644, 8.712, 9.977], [10.321, 0.617, 9.688], [6.25, 5.849, 0.325], [0.21, 8.795, 1.333], [2.486, 0.878, 9.218], [0.952, 3.597, 9.342], [4.587, 3.294, 9.888], [5.417, 3.206, 2.711], [10.037, 6.234, 9.637], [5.596, 0.915, 7.513], [10.713, 2.894, 6.551], [2.462, 5.886, 0.552], [3.531, 8.268, 2.578], [6.032, 6.316, 7.679], [8.328, 0.248, 5.379]], "O": [[9.464, 7.718, 0.249], [7.648, 5.891, 1.911], [7.378, 1.06, 1.297], [4.037, 6.316, 3.294], [0.324, 5.023, 0.055], [1.682, 8.758, 6.957], [3.864, 1.376, 10.755], [10.206, 5.769, 2.865], [2.408, 0.003, 1.739], [10.077, 4.4, 5.15], [5.473, 2.59, 6.225], [1.776, 4.276, 7.294], [1.588, 4.919, 4.037], [1.618, 2.378, 3.208], [2.554, 9.617, 9.329], [9.708, 9.668, 6.058], [8.35, 4.996, 10.329], [4.333, 6.998, 0.374], [5.696, 5.06, 9.202], [10.215, 8.586, 3.166], [10.402, 10.625, 0.79], [7.392, 9.039, 4.349], [8.314, 9.804, 9.92], [5.484, 10.449, 9.224], [10.792, 9.56, 8.849], [6.226, 0.683, 4.52], [4.668, 10.235, 6.227], [7.493, 4.846, 7.016], [4.201, 7.475, 7.984], [4.837, 9.559, 3.639], [6.292, 2.352, 9.049], [4.102, 5.395, 6.084], [9.325, 7.223, 8.048], [0.768, 0.147, 4.091], [4.632, 9.775, 1.031], [0.11, 6.766, 5.302], [1.671, 2.154, 5.734], [7.563, 8.842, 1.568], [8.711, 0.521, 3.352], [1.338, 7.204, 9.086], [7.468, 2.912, 3.204], [5.462, 7.26, 5.218], [8.765, 2.241, 6.06], [7.541, 0.068, 7.333], [5.999, 4.781, 4.242], [4.865, 1.198, 2.302], [10.024, 4.334, 8.143], [2.865, 4.634, 9.702], [3.708, 2.111, 8.135], [8.791, 1.911, 9.688], [3.414, 0.827, 4.532], [5.473, 3.969, 0.839], [2.629, 4.17, 1.642], [9.67, 2.566, 1.828], [0.621, 1.698, 8.188], [3.746, 3.541, 4.019], [1.106, 1.888, 10.616], [8.063, 6.686, 4.959], [6.835, 7.679, 10.109], [1.895, 7.697, 1.378], [7.012, 8.065, 6.97], [2.473, 8.48, 4.425]], "Si": [[1.866, 1.229, 4.431], [4.801, 5.807, 4.601], [7.008, 7.859, 5.354], [3.893, 0.427, 1.259], [4.773, 10.809, 4.685], [0.113, 5.501, 4.28], [8.018, 8.509, 0.047], [1.348, 8.782, 8.543], [8.354, 1.778, 2.42], [2.412, 3.856, 3.165]]}}, "structure_relaxed_by_dft": {"cubic_cell_side_angstrom": 10.807, "positions_angstrom": {"In": [[9.207, 4.644, 1.288], [0.681, 1.4, 1.607], [8.574, 7.391, 2.982], [7.071, 0.715, 10.07], [7.173, 3.5, 5.373], [3.508, 3.328, 6.263], [8.083, 3.525, 8.704], [6.585, 10.331, 2.636], [0.512, 8.89, 4.965], [3.633, 8.341, 6.138], [8.682, 9.205, 7.788], [9.345, 5.845, 6.494], [3.256, 5.802, 8.191], [4.522, 8.735, 9.924], [10.322, 0.552, 9.587], [6.093, 5.849, 0.412], [0.25, 8.881, 1.356], [2.486, 0.858, 9.1], [1.029, 3.645, 9.26], [4.588, 3.231, 9.892], [5.395, 3.167, 2.734], [10.093, 6.272, 9.594], [5.589, 0.927, 7.476], [10.684, 2.812, 6.5], [2.391, 5.835, 0.661], [3.543, 8.217, 2.559], [6.554, 6.528, 8.106], [8.323, 0.257, 5.358]], "O": [[9.468, 7.712, 0.255], [7.602, 5.933, 1.867], [7.359, 1.07, 1.301], [4.063, 6.246, 3.155], [0.283, 4.998, 0.064], [1.699, 8.749, 6.94], [3.797, 1.347, 10.716], [10.144, 5.743, 2.84], [2.322, 0.061, 1.768], [10.066, 4.344, 5.114], [5.478, 2.606, 6.186], [1.973, 4.345, 7.421], [1.583, 4.924, 4.005], [1.52, 2.338, 3.26], [2.486, 9.573, 9.348], [9.636, 9.568, 6.013], [8.261, 5.002, 10.201], [4.269, 7.01, 0.395], [5.335, 5.212, 9.087], [10.215, 8.585, 3.166], [10.389, 10.679, 0.762], [7.392, 8.98, 4.253], [8.276, 9.759, 9.869], [5.469, 10.441, 9.209], [10.718, 9.411, 8.818], [6.215, 0.656, 4.522], [4.623, 10.201, 6.226], [7.511, 4.839, 7.079], [4.334, 7.583, 8.022], [4.822, 9.547, 3.603], [6.314, 2.39, 9.033], [3.961, 5.47, 5.946], [8.96, 7.099, 8.11], [0.737, 0.12, 4.349], [4.517, 9.73, 1.018], [0.074, 6.731, 5.284], [1.725, 2.254, 5.732], [7.489, 8.82, 1.511], [8.728, 0.549, 3.345], [1.338, 7.118, 9.05], [7.459, 2.925, 3.205], [5.423, 7.287, 5.093], [8.708, 2.256, 6.091], [7.546, 0.119, 7.325], [5.961, 4.771, 4.222], [4.845, 1.18, 2.27], [10.093, 4.306, 8.068], [2.882, 4.552, 9.876], [3.742, 2.099, 8.097], [8.812, 1.859, 9.685], [3.4, 0.82, 4.51], [5.49, 3.92, 0.845], [2.539, 4.045, 1.645], [9.638, 2.613, 1.792], [0.62, 1.55, 8.057], [3.719, 3.476, 4.003], [1.105, 1.923, 10.464], [8.025, 6.641, 4.969], [6.833, 7.597, 10.05], [1.858, 7.676, 1.406], [6.95, 8.177, 6.885], [2.505, 8.4, 4.411]], "Si": [[1.849, 1.216, 4.493], [4.768, 5.826, 4.546], [6.961, 7.833, 5.299], [3.826, 0.421, 1.258], [4.748, 10.764, 4.687], [0.096, 5.47, 4.243], [8.015, 8.467, 0.025], [1.342, 8.684, 8.515], [8.347, 1.798, 2.41], [2.368, 3.791, 3.189]]}}, "run_times": ["r²SCAN response to a field in our DFT code, 4 runs (100 atoms): 25 to 32 s each on one H100."]}